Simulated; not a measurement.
{"fragment": "CH2", "formula": "CH2", "face": "Cu(111)", "about": "Part of a network of reactions for the thermal atomic layer deposition of Cu on itself. The slab was cut from the crystal at rev-vdW-DF2's lattice (a = 3.608 Å), and is 6.2 Å thick, with its lowest 50% of atoms held. In rev-vdW-DF2's tests of this slab with Cl, CO and an adatom, a finer k-mesh than the energies' moved an energy of adsorption by up to 0.02 eV (1.4%), a wider cell (where the site was the same) by 0.03 eV (2.2%), and more held layers by 0.04 eV (3.0%), where the percentages are of those energies' mean size.", "method": "Plane-wave PAW DFT. rev-vdW-DF2 made the structures and vibrations, from starts that learned potentials proposed, and r²SCAN+rVV10, optB88-vdW and RPBE are single points on those structures. optB88-vdW is close kin to rev-vdW-DF2, so their agreement shows little, and RPBE has no dispersion, so it binds large fragments too weakly. A star marks what is adsorbed. Each fragment is alone in its cell on a clean face, where a film that grows is crowded and rough. Energies are electronic, with no zero-point energy unless they say so. The slab is Cu64, with its lowest 32 atoms held, in a cell of 0.90 nm² by 22.5 Å, with a dipole correction. Its k-mesh is 2×2 shifted for structures and 4×4 shifted for energies, which are extrapolated from a Gaussian smearing of 0.2 eV. Each energy had a search for lower electronic states. rev-vdW-DF2's also tested for a magnet, and the other methods have spin only where it found one. Free molecules and solids were relaxed in rev-vdW-DF2 too, in cells and meshes of their own, and each method has one cutoff for them and the slab. Atoms count as bonded within 1.22 times the sum of their covalent radii plus 0.1 Å, and hollows of different stacking aren't told apart. Wavenumbers are with the slab held still, so by the reduced mass the stretch of a bond to one of its atoms is too low, by up to about half where that atom is much the lighter.", "search": "The learned potential PET-MAD relaxed 32 starts, which were made by docking it at random sites. It then tried 16 changes to the lowest. Another learned potential relaxed 96 more starts. DFT relaxed 2 of the proposed structures.", "known_errors": ["Against 9 binding energies of H, O and small molecules on Ru, Rh and Ir, derived from measurements, the mean absolute error was 0.33 eV (29% of the mean size) in rev-vdW-DF2, 0.49 (43%) in r²SCAN+rVV10, 0.33 (29%) in optB88-vdW and 0.29 (25%) in RPBE. In rev-vdW-DF2, all of them were too strong. RPBE's error is mostly that of NH₃ and two alkanes, which it binds too weakly or not at all. In rev-vdW-DF2, 7 differences between them of over 0.2 eV (0.61 on average) were 25% off, and 100% had the right sign. So rev-vdW-DF2 missed our pass mark (0.2 eV and 25%, with differences under 50% off and 85% right in sign). Trends between faces are barely tested. No measured case had a halogen, a precursor or a large ligand, or was on Mo or a compound.", "A random 75 early fragments were searched again, about three times as hard and from another seed. In rev-vdW-DF2 that found a state over 0.1 eV lower (3% of a mean formation energy) in 6 of them, by at most 0.8 eV. The larger ones among them had had about 50 to 65 starts on PET-MAD, where later ones have 112."], "formation_energy_eV": {"reaction": "CH4(g) → CH2* + H2(g)", "rev-vdW-DF2": 1.81, "r²SCAN+rVV10": 1.72, "optB88-vdW": 1.85, "RPBE": 2.28, "range": "0.56 eV, 29% of their mean size (0.13 eV without RPBE)", "signs": "agree"}, "in_rev-vdW-DF2": {"bonded": "C to 3 Cu", "bonds_to_the_slab_Å": {"C1–Cu(s)": [1.98, 2.02, 2.06]}, "own_bonds_Å": {"C1–H2": 1.1, "C1–H3": 1.11}, "bader_charge_e": -0.47, "bader_charges_e": {"C1": -0.56, "H2": 0.06, "H3": 0.03}, "work_function_eV": {"clean": 5.02, "with_it": 4.83}, "d_band_centre_of_the_bonded_atoms_when_clean_eV": -2.44, "largest_move_of_a_slab_atom_Å": 0.11, "wavenumbers_cm-1": "176 249 321 414 459 644 1302 2835 2954", "poses_and_their_eV_above_it_on_the_structures_mesh": [["C to 3 Cu", 0.0], ["C to 3 Cu", 0.04]], "structure_Å": "C1 0.00 0.00 1.42; H2 0.80 -0.14 2.17; H3 -0.88 0.31 2.03; Cu(s) -1.31 0.83 0.06; Cu(s) -0.07 -1.46 0.10; Cu(s) 1.23 0.85 0.07"}, "run_times": ["a search for a fragment's poses with the learned potential PET-MAD (67 atoms): 121 s on 16 vCPUs (Intel Xeon).", "relaxations with a learned potential, and not DFT (67 atoms): 8 s on one shared H100.", "rev-vdW-DF2 relaxation of a slab, 3 runs (64 to 67 atoms): 33 to 57 s each on 16 vCPUs (AMD EPYC).", "rev-vdW-DF2 single point on a slab, with a search for lower electronic states, 3 runs (64 to 67 atoms): 61 to 339 s each on 16 vCPUs (AMD EPYC, Intel Xeon).", "r²SCAN+rVV10 single point on a slab, with a search for lower electronic states, 2 runs (64 to 67 atoms): 156 to 237 s each on 16 vCPUs (AMD EPYC, Intel Xeon).", "optB88-vdW single point on a slab, with a search for lower electronic states, 2 runs (64 to 67 atoms): 51 s each on 16 vCPUs (AMD EPYC).", "RPBE single point on a slab, with a search for lower electronic states, 2 runs (64 to 67 atoms): 42 to 59 s each on 16 vCPUs (AMD EPYC, Intel Xeon).", "rev-vdW-DF2 force constants of an adsorbate by finite differences in the DFT code (67 atoms): 1,074 s on 16 vCPUs (Intel Xeon)."]}